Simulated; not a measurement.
{"formula": "Sr3HfGe2O9", "space_group": "P-3m1", "property": "band gap", "method": {"name": "HSE06, without phonons or spin–orbit coupling, but for the values that name the coupling", "program": "dft", "known_error": "In our tests on crystals other than halides to which it gave 4 to 6 eV, HSE06 missed 14 measured band gaps by 0.4 eV on average, nearly always too narrow, and 28 edges of absorption by as much, either way."}, "notes": ["The change that spin–orbit coupling makes to the gap is from HSE06 made self-consistent with it."], "values": {"band_gap_eV": 4.27, "gap_type": "indirect", "valence_top_at": "A", "conduction_bottom_at": "Γ", "least_direct_gap_eV": 4.48, "least_direct_gap_at": "Γ", "band_gap_with_spin_orbit_eV": 4.27, "least_direct_gap_with_spin_orbit_eV": 4.48}, "structure": {"cell": {"a": 5.513, "c": 6.781}, "sites": [["Sr", "1a", 0, 0, 0], ["Sr", "2d", "1/3", "2/3", 0.3199], ["Hf", "1b", 0, 0, 0.5], ["Ge", "2d", "1/3", "2/3", 0.8369], ["O", "3e", 0.5, 0, 0], ["O", "6i", 0.1733, 0.8267, 0.6775]], "relaxed_in": "r²SCAN", "starting_structure": "a calculated one from the Alexandria database"}, "ground_state": {"method": "r²SCAN", "program": "dft", "energy_above_hull_meV_per_atom": 36, "band_gap_eV": 3.21, "band_gap_with_spin_orbit_eV": 3.21, "magnetic_order": "none"}, "run_times": {"this_property": ["HSE06 single point with band energies (15 atoms, 36 k-points, bands at 2 k-points): 16 s on 16 vCPUs (AMD EPYC).", "HSE06 single point (15 atoms, 18 k-points): 8 s on 16 vCPUs (AMD EPYC).", "HSE06+SOC single point (15 atoms, 18 k-points): 44 s on 16 vCPUs (AMD EPYC).", "Together these used 18 vCPU-minutes."]}}